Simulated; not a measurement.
{"formula": "LaMgNi8B2", "space_group": "P6/mmm", "property": "Bader charges", "method": {"name": "r²SCAN, with Bader's analysis of the density", "program": "our DFT code", "known_error": "In our tests on over 100 crystals, our DFT code's and VASP's mean charges of an element differed by 0.01 e in the median, and by about 0.3 e at most, in perchlorates, where our DFT code's match a calculation with all the electrons."}, "notes": ["A Bader charge is not an oxidation state: in a salt it's usually smaller, and in an alloy it also counts how the atoms share the space.", "Our own script averages the atoms' charges, and gives any maximum of the density on a bond between two like atoms of a non-metal or metalloid to those atoms.", "Electrons between the atoms, as in an electride, count as an atom's unless the density has a maximum there."], "structure": {"cell": {"a": 4.951, "c": 6.821}, "sites": [["La", "1a", 0, 0, 0], ["Mg", "1b", 0, 0, 0.5], ["Ni", "2c", "1/3", "2/3", 0], ["Ni", "6i", 0.5, 0, 0.3003], ["B", "2d", "1/3", "2/3", 0.5]], "relaxed_in": "r²SCAN", "starting_structure": "a calculated one, made by putting other elements into a structure from the Materials Project or the Crystallography Open Database and relaxing it with the learned potential PET-OMat"}, "values": {"mean_charges_e": {"La": 1.41, "Mg": 1.62, "Ni": -0.31, "B": -0.27}, "mean_basin_volumes_Å3": {"La": 19.3, "Mg": 5.8, "Ni": 13.0, "B": 7.9}}, "ground_state": {"method": "r²SCAN", "program": "our DFT code", "energy_above_hull_meV_per_atom": 0, "magnetic_order": "none"}, "run_times": {"this_property": ["Our DFT code, r²SCAN single point with Bader charges (12 atoms, 800 k-points): 34 s on 4 vCPUs (AMD EPYC)."]}}